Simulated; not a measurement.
{"material": "amorphous SiO₂/largely crystalline HfO₂ with an oxide layer of 75% Dy and 25% Sc", "family": "dipole layers between amorphous silica and largely crystalline hafnia", "design": {"dopant": "Sc", "codopant": "Dy", "share": 75}, "added_cations_1e14_per_cm2": {"Dy": 5.44, "Sc": 1.81}, "method": "Learned potentials made this structure. NEP89 quenched the two films, and PET-MAD relaxed them, and then, with every mass set to 25 u, melted the middle of the stack at 5000 K, held it at 3200 K for 4.5 ps, cooled it to 1400 K in 9 ps and then to 100 K, and relaxed it. r²SCAN in our DFT code at 500 eV (PAW, Γ point, dipole correction) then relaxed it for up to 12 steps, towards 0.12 eV/Å. Atoms tagged 0 stayed where the potentials put them, and those tagged 2 moved as one body. The undoped stacks' and crystalline oxides' values were calculated beforehand in our DFT code, with the same PAW files. A threshold shift is the vacuum step of a blank, which is the same stack with a layer of HfO₂, less this stack's. The learned potential is poor for open 4f shells, so it melted Y in place of Dy, and only the DFT relaxation tells the two apart. There Dy is trivalent, with its 4f electrons held in the core, so their levels are left out of the gap.", "check_against_measurements": "This method missed its check: for six elements, differences between mean shifts were 0.32 V off, where 0.25 was allowed and predicting no change gives 0.44. That supports a large change's direction, and not its size. The other quantities are unchecked. Measured with Dy alone, in other stacks: about −0.25 V from a 1 nm cap, of which an unknown share reached the interface (Van Elshocht et al., Journal of Vacuum Science and Technology B 27, 209, 2009). Measured with Sc alone, in other stacks: −0.05 V for a whole film of its oxide, with fixed charge taken out (Adachi et al., ECS Transactions 11(4), 157, 2007).", "limits": "There is no silicon channel, gate metal or fixed charge, and the layer was put at the interface by hand. The potentials have no explicit long-range electrostatics. PET-MAD's energies favour large dipoles more than r²SCAN's do, so it probably exaggerates differences between layers. The slab's free faces can set its gap. The melt's height is fixed by an assumed volume for each oxide, which the added thickness mostly repeats.", "note": "This is one small glass. Its step scatters from glass to glass by 0.6 to 1.2 V, depending on the layer, so only the mean of many is a prediction. A state's shares are as our DFT code divides it among the atoms, and another division would give other shares.", "caution": "Some of these results are doubtful; see the notes after them.", "zero_of_the_shifts": "The blank only adds HfO₂ to HfO₂, which should shift nothing, yet its vacuum step lies 0.26 ± 0.05 V from that of the stack with no layer, for an unknown cause. So the zero of these shifts is unsure by about that much, and those from the blank were mostly more negative than the measured ones.", "threshold_shift_of_all_cells_V": {"mean": -0.432, "standard_error": 0.078, "cells": 127, "mean_from_the_stack_with_no_layer": -0.169}, "r2SCAN": {"vacuum_step_hafnia_less_silica_eV": -0.947, "slab_gap_eV": 3.61, "highest_filled_state_shares": {"O": 0.95, "Si": 0.0, "Hf": 0.01, "Sc": 0.02, "Dy": 0.02}, "lowest_empty_state_shares": {"O": 0.43, "Si": 0.0, "Hf": 0.56, "Sc": 0.0, "Dy": 0.0}, "threshold_shift_V": -0.342, "largest_force_left_eV_per_angstrom": 0.095, "dopants": {"Dy": {"effective_coordination_number": 5.31, "oxygen_bond_angstrom": 2.268, "share_of_its_oxygens_on_Si": 0.44, "share_of_its_oxygens_on_Hf": 0.48}, "Sc": {"effective_coordination_number": 4.71, "oxygen_bond_angstrom": 2.088, "share_of_its_oxygens_on_Si": 0.4, "share_of_its_oxygens_on_Hf": 0.5}}, "Si_O_Si_bridges": 43, "oxygens_on_one_Si": 10, "O_O_bonds": 0}, "structure_from_the_learned_potentials": {"cell_angstrom": [10.5, 10.5, 29.0], "elements": "O O O Si O Si Si Si Si O O O Si O O Si O O Si O Si O O Si O Si O Si O Si O O O O O Si O O Si O Si O O O O O O Si O O O O O O O Si O Si Si Si Si O Si O O O O O Si O O O O Hf O Hf Hf O O O O O O O O O Hf Hf O O O Hf O Hf O O O O Hf O Hf O O O Hf O Hf Hf O O O O Hf Hf Hf O Hf Hf O Hf O O O Hf Hf Hf O O O Hf O Hf O O O O O O O O Hf O O O Sc O O Dy O Dy Dy O O Dy O O O O O O Sc Dy Dy O", "tags": "10100111100101111100001100001000111111010101001000010001111010110101010022122122122221112121112222212211211121221221111211112212122111212111122211111111111111111111", "positions_angstrom": [[3.274, 5.678, 9.83], [8.64, 5.703, 7.534], [2.036, 9.763, 9.155], [5.654, 4.928, 6.724], [6.681, 10.021, 8.834], [5.322, 0.316, 8.576], [0.053, 3.133, 13.296], [3.927, 6.762, 10.891], [1.899, 4.986, 9.244], [6.353, 4.644, 8.171], [8.553, 8.902, 7.416], [9.754, 4.247, 12.384], [1.719, 0.686, 8.515], [8.078, 0.58, 12.453], [7.931, 6.043, 11.76], [8.732, 9.731, 11.731], [3.364, 0.401, 12.408], [10.069, 9.183, 12.395], [2.967, 1.622, 5.946], [2.766, 3.223, 5.635], [8.082, 9.222, 8.913], [2.188, 3.916, 8.004], [7.65, 7.747, 9.621], [1.716, 2.647, 10.911], [8.873, 7.211, 5.387], [7.969, 4.474, 8.381], [9.904, 9.843, 5.375], [2.728, 4.519, 6.589], [1.223, 3.865, 14.14], [0.227, 0.651, 5.916], [0.451, 7.987, 6.757], [4.494, 1.259, 5.453], [5.708, 1.498, 11.991], [8.956, 9.921, 10.098], [8.415, 4.332, 9.925], [3.279, 8.803, 8.802], [1.34, 1.655, 9.715], [3.529, 8.222, 16.432], [8.563, 2.838, 5.993], [4.517, 0.74, 9.902], [8.208, 5.837, 5.963], [3.326, 2.679, 11.18], [2.876, 1.287, 7.54], [6.782, 1.753, 14.372], [8.455, 3.114, 7.607], [5.592, 3.574, 5.859], [3.081, 6.66, 12.27], [9.53, 8.482, 6.203], [0.432, 0.506, 7.532], [6.58, 5.996, 5.916], [1.726, 0.815, 5.254], [3.718, 8.248, 10.251], [4.114, 5.325, 6.85], [0.811, 6.047, 8.543], [7.326, 1.817, 5.578], [7.103, 7.281, 11.092], [2.384, 9.516, 14.425], [4.22, 1.298, 11.408], [3.791, 9.13, 15.125], [1.43, 6.865, 7.291], [7.058, 1.882, 12.792], [1.761, 5.754, 6.14], [8.389, 4.494, 11.557], [1.266, 4.149, 10.463], [8.563, 4.352, 5.308], [5.56, 6.727, 11.088], [5.712, 1.647, 7.692], [4.397, 9.611, 7.954], [5.797, 2.002, 6.121], [7.427, 8.649, 12.023], [2.737, 7.598, 7.921], [9.898, 2.016, 5.612], [8.227, 3.104, 21.933], [9.701, 10.103, 23.317], [9.558, 8.376, 19.717], [9.703, 3.103, 23.317], [1.864, 8.353, 22.214], [6.797, 7.028, 18.357], [0.497, 4.851, 23.685], [2.977, 6.603, 21.93], [9.438, 10.418, 17.924], [5.698, 6.605, 21.736], [8.556, 1.354, 23.746], [3.304, 4.853, 23.744], [8.225, 6.606, 21.933], [4.104, 3.212, 17.737], [5.501, 3.126, 19.506], [3.016, 8.41, 18.421], [0.496, 8.354, 23.688], [2.12, 4.885, 16.316], [5.696, 10.103, 21.736], [5.322, 10.34, 19.62], [7.287, 8.537, 15.771], [0.172, 6.691, 19.591], [0.45, 3.102, 21.729], [5.745, 1.353, 23.693], [2.979, 3.103, 21.929], [8.556, 8.355, 23.746], [4.45, 3.102, 23.32], [4.132, 6.444, 18.07], [7.114, 1.354, 22.221], [3.303, 1.354, 23.743], [4.561, 0.092, 15.24], [1.601, 9.974, 18.148], [7.115, 4.854, 22.22], [4.774, 5.3, 15.182], [5.447, 6.381, 19.637], [0.187, 10.126, 19.573], [0.448, 10.102, 21.73], [4.239, 4.706, 19.86], [0.448, 6.604, 21.731], [8.557, 4.856, 23.745], [0.654, 6.218, 16.219], [7.112, 8.355, 22.223], [1.866, 4.852, 22.214], [1.549, 1.338, 19.978], [2.838, 4.785, 18.331], [2.7, 1.315, 18.16], [9.568, 4.934, 19.541], [4.448, 10.103, 23.32], [1.67, 8.3, 20.102], [6.725, 2.724, 17.879], [1.578, 4.895, 20.035], [8.5, 4.815, 17.659], [1.865, 1.354, 22.213], [9.701, 6.604, 23.317], [6.79, 4.79, 20.019], [5.745, 4.853, 23.69], [1.465, 3.132, 18.143], [4.448, 6.602, 23.32], [5.7, 3.102, 21.735], [8.112, 1.326, 18.546], [9.353, 2.905, 17.909], [6.851, 10.133, 18.397], [3.303, 8.353, 23.742], [4.624, 8.368, 19.807], [0.496, 1.354, 23.685], [6.782, 1.441, 20.151], [4.025, 10.202, 18.091], [9.568, 6.7, 17.598], [0.126, 3.133, 19.642], [2.976, 10.104, 21.93], [8.225, 10.104, 21.933], [5.744, 8.353, 23.695], [0.614, 2.998, 16.012], [1.566, 6.749, 18.046], [9.881, 2.292, 14.478], [8.266, 8.548, 17.733], [7.436, 3.343, 12.202], [1.511, 8.327, 12.918], [6.522, 9.805, 14.304], [9.875, 4.702, 16.151], [9.505, 1.393, 20.022], [3.039, 5.038, 14.072], [1.168, 6.871, 14.449], [4.217, 1.542, 19.732], [2.085, 1.553, 16.181], [3.931, 2.941, 14.316], [4.928, 8.265, 14.33], [0.864, 2.19, 12.207], [3.041, 1.224, 14.352], [5.65, 6.9, 16.233], [5.563, 3.349, 15.817], [6.964, 5.031, 16.487]]}, "structure_after_r2SCAN": {"cell_angstrom": [10.5, 10.5, 29.0], "elements": "O O O Si O Si Si Si Si O O O Si O O Si O O Si O Si O O Si O Si O Si O Si O O O O O Si O O Si O Si O O O O O O Si O O O O O O O Si O Si Si Si Si O Si O O O O O Si O O O O Hf O Hf Hf O O O O O O O O O Hf Hf O O O Hf O Hf O O O O Hf O Hf O O O Hf O Hf Hf O O O O Hf Hf Hf O Hf Hf O Hf O O O Hf Hf Hf O O O Hf O Hf O O O O O O O O Hf O O O Sc O O Dy O Dy Dy O O Dy O O O O O O Sc Dy Dy O", "tags": "10100111100101111100001100001000111111010101001000010001111010110101010022122122122221112121112222212211211121221221111211112212122111212111122211111111111111111111", "positions_angstrom": [[3.313, 5.71, 9.791], [8.64, 5.703, 7.534], [2.095, 9.766, 9.137], [5.654, 4.928, 6.724], [6.681, 10.021, 8.834], [5.335, 0.298, 8.515], [0.073, 3.227, 13.265], [4.005, 6.846, 10.786], [1.926, 5.002, 9.242], [6.353, 4.644, 8.171], [8.553, 8.902, 7.416], [9.627, 4.155, 12.32], [1.719, 0.686, 8.515], [8.065, 0.745, 12.288], [7.966, 6.109, 11.767], [8.78, 9.872, 11.657], [3.178, 0.241, 12.159], [10.156, 9.435, 12.303], [2.967, 1.622, 5.946], [2.766, 3.223, 5.635], [8.082, 9.222, 8.913], [2.188, 3.916, 8.004], [7.691, 7.759, 9.614], [1.726, 2.642, 10.906], [8.873, 7.211, 5.387], [7.969, 4.474, 8.381], [9.904, 9.843, 5.375], [2.728, 4.519, 6.589], [1.254, 4.085, 13.952], [0.227, 0.651, 5.916], [0.451, 7.987, 6.757], [4.494, 1.259, 5.453], [5.598, 1.332, 12.057], [8.981, 9.988, 10.02], [8.476, 4.412, 9.886], [3.339, 8.835, 8.696], [1.31, 1.643, 9.722], [3.69, 8.612, 16.224], [8.563, 2.838, 5.993], [4.523, 0.716, 9.825], [8.208, 5.837, 5.963], [3.336, 2.611, 11.153], [2.876, 1.287, 7.54], [6.842, 2.022, 14.208], [8.455, 3.114, 7.607], [5.592, 3.574, 5.859], [3.114, 6.887, 12.113], [9.53, 8.482, 6.203], [0.432, 0.506, 7.532], [6.58, 5.996, 5.916], [1.726, 0.815, 5.254], [3.942, 8.304, 10.077], [4.114, 5.325, 6.85], [0.811, 6.047, 8.543], [7.326, 1.817, 5.578], [7.15, 7.352, 11.097], [2.299, 9.911, 14.414], [4.151, 1.183, 11.324], [3.783, 9.528, 14.912], [1.43, 6.865, 7.291], [6.982, 2.011, 12.617], [1.761, 5.754, 6.14], [8.32, 4.55, 11.494], [1.317, 4.158, 10.473], [8.563, 4.352, 5.308], [5.625, 6.761, 11.069], [5.712, 1.647, 7.692], [4.415, 9.644, 7.801], [5.797, 2.002, 6.121], [7.499, 8.754, 11.97], [2.737, 7.598, 7.921], [9.898, 2.016, 5.612], [8.43, 3.594, 21.629], [9.904, 10.593, 23.013], [9.729, 8.904, 19.414], [9.905, 3.593, 23.013], [2.066, 8.843, 21.91], [7.14, 7.329, 18.036], [0.7, 5.341, 23.381], [3.179, 7.093, 21.626], [9.605, 10.933, 17.582], [5.9, 7.095, 21.432], [8.758, 1.844, 23.442], [3.507, 5.343, 23.44], [8.428, 7.096, 21.629], [4.183, 3.641, 17.491], [5.647, 3.558, 19.205], [3.202, 8.909, 18.17], [0.699, 8.844, 23.384], [2.271, 5.326, 16.048], [5.899, 10.593, 21.432], [5.512, 10.813, 19.339], [7.277, 8.882, 15.505], [0.375, 7.239, 19.306], [0.653, 3.592, 21.425], [5.948, 1.843, 23.388], [3.182, 3.593, 21.625], [8.759, 8.845, 23.442], [4.653, 3.592, 23.016], [4.389, 6.836, 17.754], [7.317, 1.844, 21.917], [3.506, 1.844, 23.439], [4.555, 0.477, 14.964], [1.778, 10.44, 17.891], [7.318, 5.344, 21.915], [4.923, 5.619, 14.821], [5.682, 6.81, 19.316], [0.332, 10.649, 19.27], [0.65, 10.592, 21.426], [4.433, 5.182, 19.582], [0.651, 7.094, 21.427], [8.76, 5.346, 23.441], [0.852, 6.709, 15.947], [7.315, 8.845, 21.919], [2.069, 5.342, 21.91], [1.716, 1.834, 19.703], [2.998, 5.265, 18.068], [2.87, 1.814, 17.953], [9.75, 5.524, 19.274], [4.65, 10.593, 23.016], [1.874, 8.77, 19.821], [6.682, 2.924, 17.529], [1.759, 5.389, 19.754], [8.607, 5.507, 17.43], [2.067, 1.844, 21.909], [9.904, 7.094, 23.013], [7.001, 5.2, 19.661], [5.948, 5.342, 23.386], [1.545, 3.63, 17.897], [4.651, 7.092, 23.016], [5.903, 3.592, 21.431], [8.258, 1.808, 18.226], [9.364, 3.51, 17.702], [7.06, 10.531, 18.182], [3.506, 8.843, 23.438], [4.873, 8.813, 19.465], [0.699, 1.844, 23.381], [6.972, 1.926, 19.857], [4.197, 10.704, 17.827], [9.794, 7.297, 17.277], [0.217, 3.68, 19.381], [3.178, 10.594, 21.626], [8.428, 10.594, 21.629], [5.947, 8.843, 23.391], [0.634, 3.459, 15.927], [1.797, 7.214, 17.779], [9.943, 2.498, 14.532], [8.426, 9.049, 17.363], [7.192, 3.443, 11.905], [1.745, 8.817, 12.667], [6.459, 10.118, 14.038], [10.022, 5.237, 15.923], [9.67, 1.888, 19.708], [3.074, 5.344, 13.871], [1.387, 7.253, 14.17], [4.38, 2.004, 19.523], [2.169, 2.026, 16.012], [3.979, 3.232, 14.088], [4.831, 8.649, 14.01], [0.904, 2.219, 12.239], [2.938, 1.624, 14.227], [5.734, 7.216, 15.917], [5.671, 3.66, 15.547], [7.062, 5.35, 16.255]]}, "notes_on_the_results": {"known_limit": "Where our DFT code holds a lanthanide's 4f shell in the core, it uses pslibrary's PAW files with an added f projector. That projector was set by agreement with VASP, so a repeat in VASP isn't wholly independent. "}, "run_times": ["melt and quench of 2 cells with the learned potential PET-MAD, 64 runs (164 atoms): 2,870 to 5,125 s each on 4 vCPUs (AMD EPYC).", "r²SCAN relaxation in our DFT code, 128 runs (164 atoms): 122 to 1,159 s each on 16 vCPUs (AMD EPYC, Intel Xeon).", "HSE06 single point in our DFT code, 4 runs (164 atoms): 461 to 818 s each on 16 vCPUs (AMD EPYC, Intel Xeon)."]}